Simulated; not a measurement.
{"formula": "Mn3Si3O10", "space_group": "C2/c", "property": "orbital make-up of the electronic states", "method": {"name": "r²SCAN+U (U = 1.7 eV on Mn), with Löwdin's projections of the states", "program": "our DFT code", "known_error": "In our tests on eleven compounds of Cr to Ni, VASP's U, which acts on other orbitals than our DFT code's, gave the d states 1 to 9 points more of the valence edge, in one made the lowest empty state another band's, and moved the d states' centre up by up to 0.4 eV and the anion's p down by up to 0.6 in the five where those were compared, while another choice of orbitals often changes a share by 10 to 60% of itself."}, "notes": ["Our DFT code projects the states on free atoms' orbitals, made orthogonal by Löwdin's method, and our own script averages over energy, so counts and shares are approximate.", "A shell's centre is the mean energy of the middle 80% of its filled states, over all its element's atoms, and its marks are the means around their 10% and 90% points. Its count includes its share of the bonds, so a formally empty shell has one too.", "What a shell has below the lowest energy that is counted, as in the 2s bands of N, O and F, is left out, so its count can be short.", "Energies are from the valence-band top, and states are counted down to −12 eV. A shell may have gaps between its marks, so its centre is a mean and needn't be a level. Weight in a distant band can pull a mark far out, and the centre too.", "The U lowers the filled states of the shell that it acts on and raises the empty ones, so these figures depend on its size.", "The shares of the highest filled and the lowest empty state are means over any states that are degenerate with them. Those within 0.3 eV can differ, since a flatter band nearby can outweigh that state.", "The rest of the states lies in shells that aren't named, such as most elements' outer s, or in no orbital, as between the atoms. Most metals' empty p shells aren't projected on, so their neighbours' counts and shares take in part of that weight.", "The remaining notes are on the crystal's structure and ground state.", "In our tests on oxides of divalent Mn or Ni, the gap in r²SCAN with a U was mostly too narrow, by up to 1.8 eV.", "r²SCAN+U can choose the wrong magnetic order, or give one to a crystal that really has none."], "caution": "The crystal's structure or ground state is in some doubt; see the notes after the results.", "values": {"filled_shells": {"Mn 3d": {"electrons_per_atom": 5.0, "centre_eV": -3.34, "lower_mark_eV": -6.0, "upper_mark_eV": -1.0}, "Si 3p": {"electrons_per_atom": 0.9, "centre_eV": -5.52, "lower_mark_eV": -7.2, "upper_mark_eV": -2.8}, "O 2p": {"electrons_per_atom": 5.1, "centre_eV": -3.93, "lower_mark_eV": -6.9, "upper_mark_eV": -1.6}}, "shares_within_0.3_eV_of_the_valence_band_top_percent": {"Mn 3d": 55, "O 2p": 39, "Si 3p": 1, "the rest": 4}, "shares_within_0.3_eV_of_the_conduction_band_bottom_percent": {"Mn 3d": 56, "O 2p": 35, "Si 3p": 2, "the rest": 8}, "shares_of_the_highest_filled_state_percent": {"Mn 3d": 55, "O 2p": 40, "the rest": 4}, "shares_of_the_lowest_empty_state_percent": {"Mn 3d": 58, "O 2p": 31, "Si 3p": 2, "the rest": 9}}, "structure": {"cell": {"a": 15.333, "b": 4.897, "c": 10.041, "beta": 93.13}, "sites": [["Mn", "4c", 0.25, 0.25, 0], ["Mn", "8f", 0.1543, 0.2196, 0.2697], ["Si", "4e", 0, 0.8058, 0.25], ["Si", "8f", 0.1424, 0.3026, 0.585], ["O", "8f", 0.0499, 0.3934, 0.6458], ["O", "8f", 0.0734, 0.0175, 0.8325], ["O", "8f", 0.1572, 0.0236, 0.1038], ["O", "8f", 0.159, 0.4104, 0.4358], ["O", "8f", 0.2161, 0.484, 0.6752]], "relaxed_in": "r²SCAN+U (U = 1.7 eV on Mn)", "starting_structure": "a calculated one from the Materials Project"}, "ground_state": {"method": "r²SCAN+U", "program": "our DFT code", "energy_above_hull_meV_per_atom": 71, "magnetic_order": "antiferromagnetic", "kind_of_order_is_decided_in_this_method": false}, "notes_on_the_results": {"notes": ["The remaining notes are on the crystal's structure and ground state.", "The magnetic order is undecided, since the lowest states are too close to rank with confidence.", "The gap depends on the order: in r²SCAN+U and on the same k-points, another state, with a net moment of 5.0 μB per formula unit, has a gap that is 0.06 eV narrower.", "The electrons with a U may settle in several states, and this is the lowest that a search found in this cell."]}, "run_times": {"this_property": ["Our DFT code, r²SCAN+U single point with density of states (32 atoms, 108 k-points, 864-point k-mesh for the density of states, spin-polarised): 12 min on 16 vCPUs (AMD EPYC)."]}}